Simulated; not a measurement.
{"material": "YAg on GaAs(001)", "family": "metallic compounds on III–V and II–VI semiconductors", "design": {"semiconductor": "GaAs", "face": "(001)", "contact": "YAg"}, "name": "YAg on GaAs(001)", "semiconductor": "GaAs", "semiconductor_face": "(001)", "contact": "YAg", "contact_structure": "relaxed from COD 1509564", "contact_space_group": "Pm-3m", "spin": "none, so any magnetic order is left out", "terminating_element": null, "segregated_element": null, "method": "Periodic cells of alternating semiconductor and contact, each with two interfaces and its own orientation of the contact, which takes the strain. The learned potential PET-MAD chose each cell's endings and arrangement. Our DFT code then relaxed all but the semiconductor's middle in r²SCAN (PAW, 480 eV). A barrier joins r²SCAN's Fermi level to the bulk's HSE06 band edges through the electrostatic potential in that middle, with spin–orbit coupling in the valence edge. It and the interface energy are means of the cell's two interfaces. The interface energy is against the bulk semiconductor and the strained contact, whose strain energy is the learned potential's, at the chemical potentials given, which are in the middle of any range that is left free, and against the pure element for any added atoms. That with no reservoir has each cell at the potentials that favour it least, of those that the two crystals allow. A relaxation has settled once its forces are under 0.12 eV/Å and the next step promises under 0.03 eV, or once they are under 0.35 eV/Å and two steps have gained under 0.03 eV.", "check_against_measurements": {"summary": "This method failed its comparison with measurements on such contacts. Against 47 published barriers of cleanly laid contacts on III–V crystals, nearly all pure metals and two on an antimony-covered face, it was 0.30 eV off (root mean square), and 0.19 eV too low on average. The difference between two contacts on one crystal was 0.22 eV off, which is worse than the 0.17 eV of predicting none, though the difference between two semiconductors under one metal did beat that. These compounds, the ordered alloys and interface energies are unchecked. So these values are this method's, and aren't known to be a real contact's.", "properties": {}}, "notes": ["arsenic's chemical potential is against its layers as r²SCAN relaxed them, which lie much further apart than in grey arsenic", "every interface is clean and at 0 K; the search lets the outer 3 to 4 Å of each crystal mix, which for a reactive metal can take up most or all of the contact, as that may be only 11 Å thick", "the search is short and can miss the lowest arrangement, and the barriers have no image lowering or band bending", "the k-mesh is shifted to leave out the zone's centre, so states at a band's very edge aren't sampled; a negative barrier means that the Fermi level lies in the band, and its size is rough", "VASP supplied the band edges' small steps from the k-mesh to the true extrema, and the spin–orbit shift"], "caution": "Some of these results are doubtful; see the notes after them.", "electron_barrier_eV": 0.44, "hole_barrier_eV": 0.79, "hse06_band_gap_eV": 1.23, "interface_energy_J_per_m2": -1.28, "interface_energy_with_no_reservoir_J_per_m2": -0.64, "values_are": "means over the cells", "cells_without_a_result": 0, "barrier_standard_error_eV": 0.14, "barrier_standard_error_is": "from the 0.14 eV by which such a contact's cells usually scatter", "chemical_potentials_against_the_elements_eV": {"Ga": -0.45, "As": -0.45, "Y": -0.34, "Ag": -0.34}, "cells": [{"contact_face": "(100)", "contact_strains_percent": [-1.0, -1.0], "area_angstrom2": 64.3, "formula": "Ag15As38Ga32Y22", "electron_barrier_eV": 0.44, "hole_barrier_eV": 0.79, "interface_energy_J_per_m2": -1.28, "k_mesh": [4, 4, 1], "largest_force_eV_per_angstrom": 0.05, "relaxation_settled": true, "thickest_mixed_layer_angstrom": 2.8, "contact_atoms": 37, "contact_atoms_over_3.6_angstrom_from_the_semiconductors": 17, "structure_from_the_learned_potential": {"lattice_angstrom": [[8.019, 0.0, 0.0], [0.0, 8.019, 0.0], [-1.462, -1.398, 39.226]], "species": ["Ag", "Ag", "Ag", "Ag", "Ag", "Y", "Y", "Y", "Y", "As", "As", "As", "Y", "As", "Y", "Y", "Ga", "Ga", "Ga", "Ga", "As", "As", "As", "As", "Ga", "Ga", "Ga", "Ga", "As", "As", "As", "As", "Ga", "Ga", "Ga", "Ga", "As", "As", "As", "As", "Ga", "Ga", "Ga", "Ga", "As", "As", "As", "As", "Ga", "Ga", "Ga", "Ga", "As", "As", "As", "As", "Ga", "Ga", "Ga", "Ga", "As", "As", "As", "As", "Ga", "Ga", "Ga", "Ga", "As", "As", "As", "As", "Ga", "Ga", "Ga", "Ga", "As", "Y", "As", "As", "As", "As", "Y", "Y", "Y", "Y", "As", "Ag", "Ag", "Ag", "Ag", "Ag", "Y", "Y", "Y", "Y", "Y", "Ag", "Ag", "Ag", "Ag", "Ag", "Y", "Y", "Y", "Y", "Y"], "cartesian_positions_angstrom": [[6.035, 7.871, -16.36], [2.512, 6.213, -16.29], [0.947, 1.612, -16.314], [4.142, 3.341, -16.316], [7.477, 4.832, -16.027], [6.449, 2.279, -14.67], [4.921, 5.77, -14.477], [0.296, 7.258, -14.239], [1.908, 3.932, -14.201], [4.48, 3.354, -13.016], [0.65, 1.847, -12.888], [5.936, 7.008, -12.227], [3.462, 0.783, -12.309], [1.574, 6.065, -12.055], [7.026, 4.212, -11.647], [7.961, 0.26, -10.632], [5.404, 1.991, -10.184], [5.191, 6.226, -9.894], [2.699, 5.976, -9.872], [2.643, 1.9, -9.851], [5.984, 4.087, -8.744], [2.042, 3.945, -8.628], [1.984, 7.924, -8.43], [5.968, 0.098, -8.47], [8.0, 3.993, -7.214], [4.015, 4.027, -7.16], [7.972, 7.976, -6.995], [4.0, 0.031, -6.99], [4.018, 5.996, -5.676], [4.017, 2.062, -5.675], [8.013, 5.939, -5.687], [8.01, 2.025, -5.707], [6.015, 2.005, -4.253], [6.015, 6.015, -4.253], [2.005, 2.005, -4.253], [2.005, 6.015, -4.253], [6.015, 4.01, -2.835], [6.015, 0.0, -2.835], [2.005, 4.01, -2.835], [2.005, 0.0, -2.835], [0.0, 0.0, -1.418], [0.0, 4.01, -1.418], [4.01, 0.0, -1.418], [4.01, 4.01, -1.418], [0.0, 2.005, 0.0], [0.0, 6.015, 0.0], [4.01, 2.005, 0.0], [4.01, 6.015, 0.0], [2.005, 6.015, 1.418], [2.005, 2.005, 1.418], [6.015, 6.015, 1.418], [6.015, 2.005, 1.418], [2.005, 0.0, 2.835], [2.005, 4.01, 2.835], [6.015, 0.0, 2.835], [6.015, 4.01, 2.835], [4.01, 4.01, 4.253], [4.01, 0.0, 4.253], [8.019, 4.01, 4.253], [8.019, 0.0, 4.253], [4.008, 6.018, 5.698], [4.008, 2.004, 5.638], [7.978, 6.011, 5.688], [8.043, 2.004, 5.69], [5.986, 2.099, 7.034], [1.968, 6.021, 7.071], [2.061, 1.994, 7.104], [6.0, 5.983, 7.165], [6.068, 0.103, 8.407], [2.026, 4.019, 8.472], [2.018, 7.968, 8.614], [6.018, 3.976, 8.626], [7.91, 0.925, 9.788], [0.098, 3.389, 9.834], [4.233, 0.095, 9.954], [3.943, 3.935, 10.012], [4.606, 5.988, 11.403], [1.805, 6.95, 11.405], [3.2, 1.898, 11.429], [0.926, 4.362, 11.976], [7.287, 7.99, 11.994], [5.983, 3.02, 13.541], [4.748, 0.527, 13.354], [0.646, 1.944, 13.428], [3.465, 4.366, 13.438], [7.012, 5.636, 13.511], [2.161, 7.213, 14.28], [2.822, 1.974, 15.688], [1.145, 4.667, 15.667], [7.324, 8.08, 15.658], [4.639, 6.427, 15.68], [5.961, 3.443, 16.014], [6.802, 5.781, 17.597], [3.53, 4.135, 17.564], [0.377, 2.513, 17.514], [5.182, 0.909, 17.493], [1.966, 7.325, 17.145], [1.243, 5.152, 19.381], [5.98, 3.335, 19.232], [2.708, 1.508, 19.257], [7.82, 0.086, 19.34], [4.159, 6.613, 19.304], [6.793, 5.75, 21.154], [3.596, 4.117, 21.126], [0.334, 2.57, 21.135], [5.207, 0.947, 21.054], [2.017, 7.345, 21.43]]}, "structure_relaxed_in_r2scan": {"lattice_angstrom": [[8.019, 0.0, 0.0], [0.0, 8.019, 0.0], [-1.469, -1.367, 39.28]], "species": ["Ag", "Ag", "Ag", "Ag", "Ag", "Y", "Y", "Y", "Y", "As", "As", "As", "Y", "As", "Y", "Y", "Ga", "Ga", "Ga", "Ga", "As", "As", "As", "As", "Ga", "Ga", "Ga", "Ga", "As", "As", "As", "As", "Ga", "Ga", "Ga", "Ga", "As", "As", "As", "As", "Ga", "Ga", "Ga", "Ga", "As", "As", "As", "As", "Ga", "Ga", "Ga", "Ga", "As", "As", "As", "As", "Ga", "Ga", "Ga", "Ga", "As", "As", "As", "As", "Ga", "Ga", "Ga", "Ga", "As", "As", "As", "As", "Ga", "Ga", "Ga", "Ga", "As", "Y", "As", "As", "As", "As", "Y", "Y", "Y", "Y", "As", "Ag", "Ag", "Ag", "Ag", "Ag", "Y", "Y", "Y", "Y", "Y", "Ag", "Ag", "Ag", "Ag", "Ag", "Y", "Y", "Y", "Y", "Y"], "cartesian_positions_angstrom": [[6.07, 7.851, -16.41], [2.492, 6.184, -16.353], [0.992, 1.612, -16.295], [4.011, 3.327, -16.308], [7.515, 4.856, -16.075], [6.398, 2.306, -14.777], [4.945, 5.809, -14.529], [0.298, 7.251, -14.266], [1.886, 3.976, -14.195], [4.473, 3.385, -13.054], [0.578, 1.858, -12.995], [5.906, 6.977, -12.2], [3.48, 0.794, -12.334], [1.559, 6.111, -12.026], [7.006, 4.195, -11.711], [8.005, 0.285, -10.7], [5.408, 1.962, -10.146], [5.188, 6.226, -9.86], [2.696, 5.987, -9.843], [2.617, 1.911, -9.903], [5.974, 4.046, -8.726], [2.056, 3.941, -8.611], [1.997, 7.956, -8.421], [5.988, 0.097, -8.453], [8.005, 3.992, -7.236], [4.019, 4.038, -7.146], [7.999, 7.973, -7.01], [4.004, 0.029, -6.99], [4.02, 6.004, -5.653], [4.018, 2.062, -5.663], [8.01, 5.939, -5.683], [8.012, 2.026, -5.701], [6.015, 2.005, -4.253], [6.015, 6.015, -4.253], [2.005, 2.005, -4.253], [2.005, 6.015, -4.253], [6.015, 4.01, -2.835], [6.015, 0.0, -2.835], [2.005, 4.01, -2.835], [2.005, 0.0, -2.835], [0.0, 0.0, -1.418], [0.0, 4.01, -1.418], [4.01, 0.0, -1.418], [4.01, 4.01, -1.418], [0.0, 2.005, 0.0], [0.0, 6.015, 0.0], [4.01, 2.005, 0.0], [4.01, 6.015, 0.0], [2.005, 6.015, 1.418], [2.005, 2.005, 1.418], [6.015, 6.015, 1.418], [6.015, 2.005, 1.418], [2.005, 0.0, 2.835], [2.005, 4.01, 2.835], [6.015, 0.0, 2.835], [6.015, 4.01, 2.835], [4.01, 4.01, 4.253], [4.01, 0.0, 4.253], [8.019, 4.01, 4.253], [8.019, 0.0, 4.253], [4.011, 6.02, 5.696], [4.018, 2.008, 5.638], [7.982, 6.011, 5.684], [8.058, 2.006, 5.689], [6.003, 2.099, 7.042], [1.972, 6.028, 7.082], [2.077, 2.0, 7.116], [6.002, 5.971, 7.168], [6.072, 0.088, 8.404], [2.044, 4.029, 8.48], [2.014, 7.984, 8.612], [6.047, 3.978, 8.639], [7.895, 0.923, 9.824], [0.134, 3.374, 9.887], [4.24, 0.079, 9.955], [3.968, 3.929, 10.015], [4.611, 5.989, 11.39], [1.826, 6.97, 11.422], [3.209, 1.906, 11.407], [0.963, 4.388, 12.02], [7.335, 7.983, 12.021], [6.007, 3.041, 13.444], [4.781, 0.572, 13.36], [0.652, 1.957, 13.446], [3.496, 4.368, 13.436], [6.982, 5.641, 13.512], [2.225, 7.276, 14.27], [2.828, 1.961, 15.711], [1.137, 4.619, 15.653], [7.255, 8.089, 15.655], [4.607, 6.399, 15.68], [5.895, 3.323, 15.946], [6.768, 5.714, 17.518], [3.517, 4.104, 17.558], [0.352, 2.481, 17.48], [5.172, 0.845, 17.515], [1.923, 7.299, 17.06], [1.234, 5.121, 19.429], [5.962, 3.307, 19.174], [2.694, 1.505, 19.225], [7.775, 0.058, 19.297], [4.155, 6.577, 19.313], [6.761, 5.774, 21.131], [3.583, 4.078, 21.146], [0.305, 2.594, 21.111], [5.211, 0.94, 21.058], [2.025, 7.336, 21.482]]}}], "notes_on_the_results": {"notes": ["in cell 1 the two interfaces together are rich in the semiconductor's anions, as the search could choose among a face's endings and add atoms; a real contact with fewer to draw on could have another barrier", "in its cell the two crystals have mixed, so the interface isn't abrupt: the barrier there is that of the mixed layer found, and not of the contact's own crystal and face, and the interface energy includes the heat of that reaction, as far as this thin cell and short search let it go", "the search could add or remove atoms at the chemical potentials given, as if from a reservoir, and the interface energy includes what that gained; had the two crystals been their only source, with pure elements left over, the same cells would give −0.64 J/m², or less if those elements reacted in turn", "the calculated gap is 0.2 to 0.4 eV narrower than the measured one"]}, "run_times": ["structure search with the learned potential PET-MAD (107 atoms): 659 s on 16 vCPUs (AMD EPYC).", "r²SCAN relaxation in our DFT code (107 atoms): 280 s on 16 vCPUs (Intel Xeon).", "r²SCAN single point in our DFT code (107 atoms): 659 s on 16 vCPUs (AMD EPYC)."]}